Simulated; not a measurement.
{"material": "amorphous Si₆₇Zn₂₇Sr₆ oxide", "family": "silicate glasses and oxynitrides", "design": {"base": "Si", "second": "Zn", "second_percent": 27, "third": "Sr", "third_percent": 6, "fourth": null, "fourth_percent": 0, "nitrogen": 0}, "nominal_atomic_percent": {"O": 62.55, "Si": 25.09, "Sr": 2.25, "Zn": 10.11}, "method": "One cell of this glass, which learned potentials quenched from the melt and DFT then relaxed. One cell's values scatter about the glass's. Springs kept the hot anions from pairing. So fast a quench leaves more disorder than a real glass has, and the composition may really crystallise or unmix. VASP then calculated the cells in r²SCAN+rVV10 at one k-point, without spin. A cell counts as relaxed if no force is over 0.15 eV/Å. A learned potential proposes how the ions follow a strain or a field, and directions in which it slides are pinned. That can leave one cell's modulus a fifth too high. The moduli are Voigt's averages, an upper bound. Neighbours are counted within 1.32 times the cation's usual distance to its three nearest anions, and their means are over the cations. The mean bond length averages each kind of bond's median. The formation energy is from the elements' crystals and molecules, whose runs had their own cutoff and k-meshes, with no correction. The electrons' responses are plain r²SCAN's. The spectrum is of independent electrons on a finer mesh, with the empty bands raised by HSE06's shift. Tauc's line is fitted where α is 30,000 to 200,000 per cm, and no gap is given where it ends well below the cells' lowest transitions. The index is at 633 nm, from ε∞ in a finite field, with that spectrum's dispersion.", "check_against_measurements": {"summary": "Against measurements on dense films and bulk glasses of oxides and oxynitrides, this method's mean error, and its root-mean-square error in a change, were: density 1% low and 5% (45 cases); Young's modulus 18% low and 21% (29 cases); index 1% high and 3% (34 cases); dielectric constant κ 3% low and 37% (76 cases); Tauc gap 13% low and 23% (31 cases, and 1 with no value). Over amorphous materials of all sorts, they were 1% high and 2% for 50 bond lengths, and 1% high and 13% for 53 coordination numbers. No formation energy or thermal conductivity was compared.", "properties": {"density": {"bar": "met", "least_change_taken_as_resolved": "12%"}, "Young's modulus": {"bar": "missed, with an error in a change of 21% (23% among films), against a bar of 11% and 64% for predicting no change", "least_change_taken_as_resolved": "26%"}, "refractive index": {"bar": "missed, with an error in a change of 4.1% among films, against a bar of 3.5% and 19% for predicting no change", "least_change_taken_as_resolved": "7%"}, "dielectric constant κ": {"bar": "missed, with an error in a change of 37% (45% among films), against a bar of 15% and 90% for predicting no change", "least_change_taken_as_resolved": "45%"}, "Tauc gap": {"bar": "missed, with an error in a change of 23%, against a bar of 9% and 39% for predicting no change", "least_change_taken_as_resolved": "26%"}, "mean bond length": {"bar": "missed, with an error in a change of 2.7% among films, against a bar of 2% and 22% for predicting no change", "least_change_taken_as_resolved": "4%"}, "mean coordination number": {"bar": "missed, with an error in a change of 13% (15% among films), against a bar of 10% and 69% for predicting no change", "least_change_taken_as_resolved": "17%"}}}, "atoms_in_the_cell": {"O": 62, "Si": 25, "Sr": 2, "Zn": 10}, "density_g_per_cm3": 3.088, "youngs_modulus_gpa": 66.05, "mean_coordination": 4.189, "mean_bond_length_angstrom": 1.81, "formation_energy_ev_per_atom": -2.69, "bulk_modulus_gpa": 41.271, "shear_modulus_gpa": 26.778, "failures": [], "structure_from_the_learned_potential": {"cubic_cell_side_angstrom": 11.108, "positions_angstrom": {"O": [[10.699, 10.419, 9.339], [10.084, 4.332, 1.533], [9.887, 10.595, 4.46], [10.211, 3.402, 6.672], [8.951, 6.508, 2.739], [0.058, 6.232, 10.657], [6.27, 9.576, 6.675], [2.29, 7.515, 6.165], [6.353, 8.295, 10.381], [0.849, 9.638, 5.831], [10.451, 4.779, 4.089], [0.591, 5.567, 6.751], [5.793, 10.971, 0.536], [10.28, 2.06, 0.159], [4.843, 2.655, 7.963], [3.207, 5.999, 2.838], [1.336, 3.358, 0.582], [8.336, 0.09, 10.957], [3.463, 9.869, 5.735], [7.562, 8.729, 2.25], [0.385, 6.411, 2.179], [2.358, 5.992, 0.397], [3.831, 9.35, 10.346], [10.576, 10.84, 1.267], [4.975, 4.35, 3.787], [7.262, 7.015, 8.052], [1.073, 2.418, 8.034], [7.338, 7.792, 4.587], [4.376, 7.271, 9.049], [7.996, 2.449, 4.352], [3.831, 1.307, 1.689], [10.461, 7.852, 8.683], [2.599, 3.36, 3.299], [6.293, 1.19, 2.796], [8.714, 1.475, 2.068], [4.805, 10.319, 2.975], [4.757, 4.78, 1.219], [2.117, 0.05, 9.954], [2.756, 5.084, 5.239], [1.792, 0.648, 3.692], [7.028, 3.66, 2.183], [5.351, 4.926, 9.008], [7.198, 3.281, 6.93], [4.378, 10.834, 8.302], [8.312, 9.215, 9.153], [1.214, 8.413, 0.618], [6.422, 6.239, 2.609], [10.839, 0.8, 6.598], [5.62, 0.975, 6.121], [3.531, 3.365, 10.093], [8.602, 6.855, 10.272], [2.967, 5.538, 7.786], [5.301, 6.154, 6.679], [1.161, 2.602, 5.294], [6.711, 0.781, 8.188], [2.27, 9.35, 8.066], [6.158, 2.745, 10.313], [0.222, 2.289, 2.712], [10.048, 5.221, 8.642], [9.602, 9.703, 6.965], [4.487, 7.341, 0.742], [8.854, 5.482, 6.269]], "Si": [[5.111, 0.405, 1.913], [2.128, 5.954, 6.421], [9.424, 0.8, 0.775], [5.649, 10.879, 7.295], [1.503, 2.257, 3.749], [0.982, 6.871, 0.759], [11.035, 3.057, 1.253], [6.179, 2.119, 7.221], [4.54, 5.983, 8.082], [0.31, 2.311, 6.619], [10.188, 5.018, 7.012], [7.513, 2.252, 2.857], [2.264, 9.115, 6.444], [7.573, 7.79, 9.396], [5.87, 4.739, 2.458], [10.567, 10.447, 5.898], [4.992, 3.362, 9.441], [10.032, 6.562, 9.575], [7.58, 7.322, 3.059], [3.712, 6.04, 1.291], [3.384, 4.703, 3.824], [4.723, 8.034, 10.423], [10.224, 5.512, 2.701], [3.156, 10.197, 9.15], [9.8, 9.351, 8.531]], "Sr": [[7.13, 10.296, 4.33], [1.487, 4.378, 9.512]], "Zn": [[6.491, 7.695, 6.287], [7.235, 9.695, 0.706], [6.721, 0.975, 10.237], [8.963, 3.91, 4.92], [7.097, 5.156, 7.22], [11.068, 0.026, 3.08], [0.692, 0.809, 8.899], [3.114, 2.586, 0.643], [3.363, 10.701, 4.077], [0.705, 10.041, 11.023]]}}, "structure_relaxed_by_dft": {"cubic_cell_side_angstrom": 11.07, "positions_angstrom": {"O": [[10.664, 10.397, 9.335], [10.03, 4.297, 1.513], [9.828, 10.559, 4.443], [10.175, 3.39, 6.662], [8.935, 6.487, 2.725], [0.043, 6.22, 10.668], [6.243, 9.555, 6.64], [2.31, 7.504, 6.159], [6.312, 8.287, 10.331], [0.855, 9.609, 5.778], [10.358, 4.689, 4.09], [0.585, 5.565, 6.709], [5.754, 10.918, 0.484], [10.26, 2.026, 0.129], [4.832, 2.692, 7.911], [3.231, 5.988, 2.842], [1.338, 3.339, 0.572], [8.305, 0.08, 10.891], [3.474, 9.864, 5.728], [7.563, 8.711, 2.221], [0.409, 6.323, 2.226], [2.356, 5.955, 0.408], [3.767, 9.327, 10.328], [10.545, 10.774, 1.253], [4.978, 4.314, 3.783], [7.215, 7.002, 8.011], [1.083, 2.432, 8.02], [7.321, 7.784, 4.566], [4.334, 7.277, 8.998], [7.959, 2.323, 4.356], [3.779, 1.255, 1.682], [10.439, 7.835, 8.689], [2.595, 3.347, 3.272], [6.255, 1.166, 2.736], [8.691, 1.447, 2.043], [4.806, 10.221, 2.934], [4.765, 4.749, 1.214], [2.102, 0.102, 9.955], [2.753, 5.059, 5.226], [1.786, 0.622, 3.672], [7.044, 3.644, 2.21], [5.35, 4.945, 8.979], [7.174, 3.294, 6.837], [4.364, 10.822, 8.295], [8.275, 9.19, 9.12], [1.222, 8.378, 0.704], [6.409, 6.223, 2.601], [10.799, 0.799, 6.577], [5.557, 0.993, 6.067], [3.53, 3.374, 10.058], [8.549, 6.83, 10.243], [2.952, 5.511, 7.765], [5.263, 6.146, 6.629], [1.168, 2.585, 5.272], [6.685, 0.802, 8.119], [2.234, 9.365, 8.043], [6.168, 2.754, 10.255], [0.22, 2.263, 2.689], [10.03, 5.21, 8.621], [9.58, 9.658, 6.946], [4.475, 7.316, 0.734], [8.812, 5.475, 6.246]], "Si": [[5.076, 0.36, 1.877], [2.126, 5.942, 6.398], [9.402, 0.771, 0.752], [5.601, 10.859, 7.244], [1.505, 2.234, 3.727], [0.986, 6.827, 0.809], [10.996, 3.032, 1.235], [6.149, 2.133, 7.149], [4.518, 5.982, 8.044], [0.321, 2.304, 6.602], [10.148, 5.012, 6.983], [7.488, 2.205, 2.844], [2.263, 9.107, 6.421], [7.532, 7.77, 9.358], [5.874, 4.717, 2.457], [10.532, 10.412, 5.873], [4.989, 3.378, 9.4], [9.993, 6.541, 9.57], [7.568, 7.308, 3.04], [3.719, 6.01, 1.291], [3.386, 4.676, 3.814], [4.684, 8.027, 10.382], [10.173, 5.45, 2.71], [3.124, 10.203, 9.131], [9.771, 9.33, 8.516]], "Sr": [[7.139, 10.281, 4.304], [1.483, 4.398, 9.485]], "Zn": [[6.437, 7.688, 6.24], [7.216, 9.658, 0.675], [6.698, 0.972, 10.173], [8.879, 3.814, 4.957], [7.067, 5.16, 7.197], [11.028, 0.009, 3.07], [0.638, 0.87, 8.947], [3.095, 2.528, 0.605], [3.354, 10.627, 4.026], [0.738, 9.98, 10.998]]}}, "run_times": ["melt and quench on the learned potential PET-MAD-S 1.6 (with VASP's single points, to correct its pressure), 6 runs (99 to 101 atoms): 4,803 to 6,194 s each on 4 vCPUs (Intel Xeon).", "r²SCAN+rVV10 relaxation in VASP, 6 runs (99 to 101 atoms): 1,002 to 2,477 s each on 16 vCPUs (AMD EPYC).", "r²SCAN response to a field in VASP, 4 runs (99 to 101 atoms): 720 to 2,359 s each on 16 vCPUs (AMD EPYC, Intel Xeon).", "r²SCAN+rVV10 force constants in VASP, 4 runs (99 to 101 atoms): 851 to 1,544 s each on 16 vCPUs (AMD EPYC).", "r²SCAN+rVV10 elastic constants in VASP, 6 runs (99 to 101 atoms): 1,642 to 2,959 s each on 16 vCPUs (AMD EPYC, Intel Xeon).", "HSE06 levels in VASP, 4 runs (99 to 101 atoms): 145 to 303 s each on 16 vCPUs (AMD EPYC, Intel Xeon).", "r²SCAN optical spectrum in VASP, 4 runs (99 to 101 atoms): 713 to 978 s each on 16 vCPUs (AMD EPYC).", "r²SCAN response to a field in VASP (again, by damped steps, as the Born charges had missed their sum rule), 2 runs (99 atoms): 2,012 to 2,390 s each on 16 vCPUs (AMD EPYC, Intel Xeon)."]}